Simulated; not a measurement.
{"formula": "La(SH)3", "space_group": "P6_3/m", "property": "lattice thermal conductivity", "of": {"temperature_K": 600}, "method": {"name": "the phonons' Boltzmann equation with three-phonon, four-phonon and isotope scattering, and wave-like tunnelling between branches, on forces from r²SCAN", "program": "The DFT code, phono3py 4.13 and FourPhonon 1.3, with our own scripts for the force constants", "known_error": "In our tests near 300 K, some in PBEsol, crystals that were too anharmonic for this method or had imaginary modes came out at 0.3 to 4 times the measured value."}, "notes": ["The crystal is taken as perfectly ordered, and any mixing of its elements on one kind of site, as in a solid solution, would usually lower the conductivity, and greatly if their masses differ widely.", "Wavevectors q are in the reciprocal axes of the conventional cell.", "The remaining notes are on the crystal's structure and ground state.", "The gap in r²SCAN is typically 20 to 30% too narrow, by our tests."], "caution": "Some of these results are doubtful; see the notes after them.", "values": {"conductivity_W_per_m_K": null}, "structure": {"cell": {"a": 8.043, "c": 4.456}, "sites": [["La", "2c", "1/3", "2/3", 0.25], ["H", "6h", 0.25, 0.1089, 0.25], ["S", "6h", 0.4026, 0.0834, 0.25]], "relaxed_in": "r²SCAN", "starting_structure": "a calculated one, made by putting other elements into a structure from the Materials Project or the Crystallography Open Database and relaxing it with the learned potential PET-OMat"}, "ground_state": {"method": "r²SCAN", "program": "dft", "energy_above_hull_meV_per_atom": 0, "magnetic_order": "none"}, "notes_on_the_results": {"notes": ["The conductivity isn't settled, since in displacements as large as thermal motion's at 600 K the cubic forces are 30.7% of the harmonic ones, and we trust force constants of the lattice at rest only up to 30%. The fitted force constants give no imaginary phonon.", "The calculation gives its phonons a mean width of 49.6% of their frequencies, counting none as over 100%, which is too wide for the method, whose limit is 8%. That width may be the method's error, since the crystal has stiff bonds, with phonons up to 2684 cm⁻¹, and where such bonds swing, as in a molecular ion, this method can overstate four-phonon scattering. Without four-phonon scattering, whose calculated rates are unsure once they are so high, the mean width would be 5.5%. The solution itself came to 1.36 W/(m K), as a mean over directions. That and the figures below may be far off, and count as no values. In our tests, crystals that were too anharmonic mostly came out at 0.4 to 0.9 times their measured conductivities, but CuI at 4 times. The force constants were fitted to the forces in 86 randomly displaced supercells, with Born charges found by perturbation theory with r²SCAN.", "By direction, the solution came to 1.76 W/(m K) in the plane of a and b, and 0.56 along c.", "The heat capacity is 1.94 MJ/(m³ K). In displacements as large as classical thermal motion's, the cubic forces are 31% of the harmonic ones. The strongest bonds set that figure, which says little of a loosely held atom. Over all the modes, most of which carry little heat, the phonons' widths are on average 49.6% of their frequencies, and would be 5.5% without four-phonon scattering. Four-phonon collisions make 68% of the scattering of those that carry the heat.", "Half of the heat is carried by phonons below 41 cm⁻¹, and nine tenths below 142, in a spectrum that reaches 2684 and whose widest gap runs from 510 to 2678. Half is carried by free paths of over 3.2 nm, in modes that hold 0.58% of the heat capacity. Half is carried by phonons that are faster than 2.2 km/s, and half by those that live longer than 1.4 ps. These medians follow whichever modes still carry the heat, so more scattering can raise them. Those figures are of the mean over directions. In the worst one, half of the heat is carried by modes that hold 0.43% of the heat capacity, and the carriers' velocities have a median component that way of 2.2 km/s, and their lifetimes a median of 0.82 ps. In the best, those are 0.26%, 1.8 km/s and 1.7 ps.", "By frequency, in steps of 20 cm⁻¹ from zero, the shares of the heat are 10, 36, 25, 11, 4, 2, 2, 3 and 4%, with 4% above 180. By branch, counted from the lowest at each wavevector, the first 6 carry 21, 13, 44, 3, 4 and 2%, and the other 36 together 13%.", "These are the 8 modes with the largest shares of the heat on this mesh of 539 wavevectors, each with its number of equivalent wavevectors, its frequency, speed and lifetime, and their joint share: branch 3 at q = (1/7, 0, 0), ×6, 25 cm⁻¹, 3.5 km/s, 6.4 ps, 11.5%; branch 3 at q = (1/7, 0, 1/11), ×12, 41 cm⁻¹, 4.0 km/s, 2.5 ps, 10.6%; branch 3 at q = (0, 0, 1/11), ×2, 30 cm⁻¹, 4.3 km/s, 7.0 ps, 7.0%; branch 1 at q = (1/7, 0, 0), ×6, 14 cm⁻¹, 1.9 km/s, 9.0 ps, 4.5%; branch 1 at q = (1/7, 0, 1/11), ×12, 18 cm⁻¹, 1.9 km/s, 2.9 ps, 2.8%; branch 3 at q = (1/7, 0, 2/11), ×12, 64 cm⁻¹, 3.8 km/s, 0.85 ps, 2.4%; branch 3 at q = (1/7, 1/7, 0), ×6, 40 cm⁻¹, 2.8 km/s, 2.1 ps, 1.8%; branch 2 at q = (1/7, 0, 1/11), ×12, 21 cm⁻¹, 2.2 km/s, 1.5 ps, 1.8%. The modes nearest Γ also stand for the longer waves that the mesh misses, so their shares, and those of the lowest frequencies, depend on the mesh. The four-phonon rates are sampled at random, so the lifetime and share of a mode that is scattered mostly that way can be far off.", "It would be 57% higher without four-phonon scattering, the same with one isotope of each element, and the same by relaxation times. Tunnelling between modes gives 83% of it, or 1.1 W/(m K), which is left out of the shares of the heat above. Our own correction for the longest sound waves, which phono3py's mesh samples poorly, gives 3% of the conductivity. In grains of 100 nm, whose walls scatter every phonon, it is 1.34 W/(m K), or 99% as much. That includes 1.1 W/(m K) of tunnelling, which was calculated again with the walls' scattering added to the modes' widths. Of the heat in those grains, tunnelling aside, half is carried below 41 cm⁻¹ and nine tenths below 152, and the lowest three branches carry 76%. With tunnelling, the conductivity within such a grain is 1.75 W/(m K) along a, 1.75 along b and 0.54 along c. Tunnelling isn't calculated again for the mean values without four-phonon scattering and with one isotope of each element, but is held at 1.1 W/(m K).", "By the fitted force constants, the lowest optical mode at Γ is 71 cm⁻¹, moving the atoms mostly along c, with 78% of its kinetic energy on La and 22% on S; and the lowest mode of the waves that double the cell, at M, is 31 cm⁻¹, moving the atoms mostly perpendicular to c, with 60% of its kinetic energy on La and 39% on S. Under 40 cm⁻¹ the fit can be off by tens of cm⁻¹, and can hide a weak instability. A mode can be low because its atoms are heavy, so these shares needn't show which atom is held most loosely.", "At 600 K its phonons are strongly damped. Heat then also shifts their frequencies, which is left out, and can change the value by a third or more. The widths and the four-phonon share may be too high, and the conductivity too low, since the crystal has stiff bonds, with phonons up to 2684 cm⁻¹, and where such bonds swing, as in a molecular ion, this method can overstate four-phonon scattering. Hydrogen's zero-point motion is large, and its effect on the force constants is left out. In our test, r²SCAN gave LiH 1.5 times its measured conductivity, and NaH 3 times a pressed pellet's.", "A separate calculation of its harmonic spectrum, by frozen waves, found no imaginary mode at its own wavevectors."]}, "run_times": {"this_property": ["Drawing of randomly displaced supercells: 1 s on 4 vCPUs (AMD EPYC).", "r²SCAN single point, 72 runs: from 7 s to 27 s (both of those: 70 atoms, 4 k-points) on 16 vCPUs (Intel Xeon), summing to 15 min.", "r²SCAN single point, 18 runs: from 11 s (56 atoms, 4 k-points) to 24 s (42 atoms, 2×2×2 k-mesh) on 4 vCPUs, summing to 6.5 min.", "r²SCAN DFPT permittivity and Born charges with their ground state (14 atoms, 96 k-points, further k-points of its own for the field's response): 15 s on 16 vCPUs (Intel Xeon).", "phono3py and FourPhonon, phonon Boltzmann transport with three-phonon scattering and randomly sampled four-phonon processes, after a fit of force constants to given forces (14 atoms, 539 three-phonon q-points): 2.1 min on 16 vCPUs (AMD EPYC).", "Together these used 5.1 vCPU-hours."]}}